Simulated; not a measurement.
{"formula": "Cs4PtS", "space_group": "P4/mmm", "property": "effective masses", "method": {"name": "r²SCAN without spin–orbit coupling or phonons, as the bare bands' conductivity masses, averaged over each edge's carriers at 300 K", "program": "The DFT code and BoltzTraP2 26.3.1", "known_error": "We have no test on bands as narrow as its holes', whose masses depend strongly on the functional, and whose real carriers often hop as small polarons, while in our tests the electrons' masses of 12 semiconductors were 8% off HSE06's."}, "notes": ["A carrier's mass is the harmonic mean over directions.", "The distance to the next band is the least at one k-point, among the states within 0.1 eV of the edge.", "Spin–orbit coupling on its heavy atoms can change the masses markedly.", "Spin–orbit coupling splits a degenerate valence top, and can make the holes' density-of-states mass lighter.", "The remaining notes are on the crystal's structure and ground state.", "In an intermetallic compound, boride, carbide or silicide of a transition metal, the gap in r²SCAN can be too wide as well as too narrow.", "With spin–orbit coupling a gap in r²SCAN is usually too narrow, so it needn't be nearer the real one than the gap without."], "caution": "Some of these results are doubtful; see the notes after them.", "values": {"electron_mass_mₑ": 0.43, "electron_masses_by_direction_mₑ": {"in the ab plane": 0.41, "along c": 0.47}, "electron_density_of_states_mass_mₑ": 0.42, "effective_density_of_conduction_states_at_300_K_per_cm3": 6.9e+18, "conduction_bottom_at": "Z", "distance_to_the_next_conduction_band_eV": 1.49, "hole_mass_mₑ": 9.7, "hole_masses_by_direction_mₑ": {"in the ab plane": 7.6, "along c": 21}, "hole_density_of_states_mass_mₑ": 14, "effective_density_of_valence_states_at_300_K_per_cm3": 1.3e+21, "valence_top_at": "Z", "distance_to_the_next_valence_band_eV": 0.0}, "structure": {"cell": {"a": 5.763, "c": 8.118}, "sites": [["Cs", "4i", 0, 0.5, 0.2499], ["Pt", "1a", 0, 0, 0], ["S", "1d", 0.5, 0.5, 0.5]], "relaxed_in": "r²SCAN", "starting_structure": "a calculated one from the Open Quantum Materials Database"}, "ground_state": {"method": "r²SCAN", "program": "dft", "energy_above_hull_meV_per_atom": 19, "magnetic_order": "none"}, "notes_on_the_results": {"notes": ["Two bands meet at the valence top, to within 5 meV.", "HSE06 puts the valence top at A, so the holes' masses may differ from these."]}, "run_times": {"this_property": ["r²SCAN single point with band energies, 2 runs (6 atoms, 36 k-points): 11 s (bands at 53 k-points) and 12 s (bands at 30 k-points) on 4 vCPUs (Intel Xeon).", "r²SCAN single point with band energies, 3 runs (6 atoms, 36 k-points): from 4 s (bands at 174 k-points) to 5 s (bands at 320 k-points) on 16 vCPUs (AMD EPYC), summing to 14 s.", "BoltzTraP2, band interpolation and Boltzmann transport (6 atoms, 7 bands, 233 irreducible k-points): 5 s on 4 vCPUs (Intel Xeon).", "Together these used 5.6 vCPU-minutes."]}}